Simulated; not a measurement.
{"formula": "IrF3", "space_group": "R-3c", "property": "point defect", "of": {"defect": "interstitial F"}, "method": {"name": "DD-RSH-CAM supercell at one k-point, with the atoms held where r²SCAN left them after a search in PBEsol, and corrected for its size", "program": "VASP 6.6.1, with our DFT code for the band gap and the permittivities, and pydefect 0.10.1 for the correction"}, "notes": ["Charges from +1 to −1 were calculated, in a supercell of 64 atoms whose images lie 9.9 Å apart. There, at one mean-value k-point, away from Γ, VASP relaxed ten defect structures with PBEsol, and then, with r²SCAN, the best at each charge that the defect held. A relaxation stops, often at its first step in the second functional, once it is predicted to gain under 4 meV more in the first or 8 meV in the second, and that gain is counted. One that runs out of steps may have up to 50 meV left. The size correction (after Kumagai and Oba) uses a static permittivity of 5.6 to 6.2 by axis.", "Each charge's spin was chosen at a k-point that splits degenerate levels, and in PBEsol unless another came close there, so a higher one may be the true one. Only the nearest neighbours are listed, so longer bonds may be left out.", "The remaining notes are on the crystal's structure and ground state.", "In our tests on compounds of Rh, Ir, Pd, Pt or Au with oxygen or a halogen, the gap in r²SCAN was typically 30 to 50% narrower than HSE06's, which may itself be too wide."], "caution": "Some of these results are doubtful; see the notes after them.", "structure": {"cell": {"a": 4.94, "c": 13.723}, "sites": [["Ir", "6b", 0, 0, 0], ["F", "18e", 0.3301, 0, 0.25]], "relaxed_in": "r²SCAN", "starting_structure": "a measured one from the Crystallography Open Database"}, "values": {"host_band_gap_eV": 4.94, "stable_charges": [1, 0, -1], "transition_levels": [{"charges": "+1/0", "above_valence_band_eV": 0.21, "below_conduction_band_eV": 4.73}, {"charges": "0/-1", "above_valence_band_eV": 2.25, "below_conduction_band_eV": 2.69}]}, "ground_state": {"method": "r²SCAN", "program": "our DFT code", "energy_above_hull_meV_per_atom": 0, "magnetic_order": "none"}, "notes_on_the_results": {"notes": ["VASP then ran DD-RSH-CAM on four of the defect's structures and on the perfect cell, with the atoms held. Those are the states that were stable in r²SCAN or might become so, and the hybrid hasn't tested any other charge. The valence-band top is the perfect cell's highest level, moved by r²SCAN's step from its k-point to the true top, and the gap of 4.9 eV is DD-RSH-CAM's by our DFT code. These values leave out spin–orbit coupling, which narrows the ground state's gap by 0.08 eV. DD-RSH-CAM's share of exact exchange falls from 100% at short range to 21% at long range, which is the inverse of the crystal's electronic permittivity, and is half way between at 0.3 Å. Where a band edge is made of d levels whose shell isn't full, DD-RSH-CAM's gap can be far too wide: by 1 to 3 eV in the monoxides from MnO to NiO (Liu et al., 2020, J. Phys.: Condens. Matter 32, 015502). In our tests it is 0.7 eV too wide in TiO₂, whose shell is empty, and in LiCoO₂, whose cobalt has no moment, it is 6.5 eV where HSE06 gives 4.2.", "As the Fermi level rises through the gap, the defect's charge goes from +1 to 0, then −1. (+1/0) lies 0.21 eV above the valence-band top and 4.73 eV below the conduction-band bottom. (0/−1) lies 2.25 eV above the valence-band top and 2.69 eV below the conduction-band bottom.", "Counting from the valence-band top, the study from r²SCAN's energies, in HSE06's gap of 3.2 eV, has (+1/0) at 0.41 eV; (0/−1) at 1.87 eV. That puts (+1/0) 2.82 eV and (0/−1) 1.36 eV below HSE06's conduction-band bottom.", "At a charge of −1, it has 2 Ir at 1.97 to 2.06 Å and 3 F at 2.24 to 2.33 Å, and 2 F atoms have moved 0.8 to 0.9 Å away from it. At a charge of 0, with one unpaired electron and 62% of the atoms' spin on one Ir, it has 1 Ir at 1.90 Å and 2 F at 2.23 to 2.30 Å, and one F atom has moved 0.8 Å away from it. At a charge of +1, it has 1 Ir at 1.90 Å and 4 F at 2.25 to 2.30 Å.", "At a charge of +1, DD-RSH-CAM leaves a force of 2.2 eV/Å, net of any in the perfect cell, on an atom, so that state might gain up to some tenths of an eV by relaxing."], "on_the_method": {"known_error": "This sort of defect wasn't checked systematically, but donors' levels deeper than 0.1 eV were 0.4 eV from measured ones on average, and anion vacancies' 0.2 eV."}}, "run_times": {"this_property": ["Our DFT code, r²SCAN DFPT permittivity and Born charges with their ground state (8 atoms, 196 k-points, further k-points of its own for the field's response): 10 s on 16 vCPUs (AMD EPYC).", "Our DFT code, RPA@r²SCAN dielectric matrix at one q-point with its ground state (8 atoms, 9 k-points, 868 empty bands, 150 eV screening cutoff): 13 s on 4 vCPUs (AMD EPYC).", "Our DFT code, DD-RSH-CAM single point (8 atoms, 100 k-points): 15 s on 16 vCPUs (AMD EPYC).", "Our DFT code, DD-RSH-CAM's screened stand-in single point with band energies (8 atoms, 100 k-points, bands at 1 k-point): 32 s on 16 vCPUs (AMD EPYC).", "Our DFT code, r²SCAN single point (8 atoms, 100 k-points): 5 s on 4 vCPUs (AMD EPYC).", "Our DFT code, HSE06 single point with band energies (8 atoms, 100 k-points, bands at 1 k-point): 19 s on 16 vCPUs (AMD EPYC).", "Our DFT code, r²SCAN single point with band energies (8 atoms, 6×6×6 k-mesh, bands at 4 k-points): 7 s on 4 vCPUs (AMD EPYC).", "Our DFT code, r²SCAN DFPT Γ-point phonons, permittivity and Born charges with their ground state (8 atoms, 196 k-points, further k-points of its own for the field's response): 24 s on 16 vCPUs (Intel Xeon).", "pydefect, finite-size charge corrections, 20 runs: 2 to 4 s each on 4 vCPUs, summing to 59 s.", "Its runs, timed or not, include those on the perfect crystal, and the semilocal search for the defect's structures."]}}